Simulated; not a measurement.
{"formula": "Ca5Si3", "space_group": "I4/mcm", "property": "optical response and colour of a metal", "method": {"name": "r²SCAN", "program": "dft", "known_error": "In our tests on 21 metals, its reflectance near 633 nm missed the measured one by 4 percentage points in the median, but by 19 to 28 in copper, TiN and AuAl₂, and in an earlier test by 38 in VN."}, "notes": ["The spectrum is that of independent particles, without local fields or spin–orbit coupling. The free electrons' damping isn't calculated, but taken as 0.1 eV. The transitions between bands are smeared by 0.1 eV, and their lifetimes, which would smooth peaks and dips, are left out.", "A reflectance is a flat surface's at normal incidence, and the colour is that of its mirror reflection in daylight. They and ε are means over polarisations. The film is free-standing and has that mean ε, and the sunlight is AM1.5G. The sphere is far smaller than the wavelength, and a value for a range is a mean over photon energy."], "caution": "Some of these results are doubtful; see the notes after them.", "values": {"unscreened_plasma_energy_of_free_electrons_eV": null, "polarisation_of_plasmon_and_onset": "none, as they are those of the mean ε", "lowest_plasmon_eV": null, "interband_onset_eV": null, "reflectance_percent": {"450 nm": 50, "550 nm": 49, "633 nm": 42, "650 nm": 41}, "permittivity_at_633_nm": {"ε1": 15, "ε2": 12}, "interband_ε2": {"0.5 eV": 3.7, "0.75 eV": 3.7, "1 eV": 6.7, "1.25 eV": 7.4, "1.5 eV": 9.9, "2 eV": 13, "3 eV": 12, "5 eV": 5.6}, "colour_CIELAB": {"L*": 75, "a*": -6, "b*": -2, "C*": 7}, "sunlight_absorbed_by_an_opaque_piece_percent": 57, "daylight_through_a_10_nm_film_percent": 22, "width_of_hyperbolic_range_eV": 0.0, "absorption_of_a_small_sphere_in_water_um2_per_um3": {"400 to 700 nm": 13, "700 to 1350 nm": 2.9}, "mean_interband_ε2_from_800_to_2500_nm": 6.2}, "structure": {"cell": {"a": 7.644, "c": 14.761}, "sites": [["Ca", "4c", 0, 0, 0], ["Ca", "16l", 0.181, 0.681, 0.1391], ["Si", "4a", 0, 0, 0.25], ["Si", "8h", 0.3878, 0.8878, 0]], "relaxed_in": "r²SCAN", "starting_structure": "a measured one from the Crystallography Open Database"}, "ground_state": {"method": "r²SCAN", "program": "dft", "energy_above_hull_meV_per_atom": 0, "magnetic_order": "none"}, "notes_on_the_results": {"notes": ["In this method it is a semimetal, whose few free carriers depend on how the Fermi level is smeared. Their plasma energy comes out about 0.9 eV (1.0 across c and 0.8 along c), which is too rough to count as a value, and the plasmon gets none either.", "Up to 8 eV, the mean ε₂ of the transitions between bands has a local peak of 25 at 2.4 eV. It is already over 1 at 0.3 eV, the lowest energy that is looked at, so no onset is given.", "At 633 nm, depending on the polarisation, it reflects 42% across c and 44% along c, a contrast of 2 points.", "The absorption of a small sphere of it in water has no strong, clear peak between 0.5 and 5 eV, but rises to 73 μm² per μm³ by 5 eV. The sphere's plasmon needs ε₁ near −3.5 and a small ε₂.", "From 4.69 eV to 4.92 eV, ε₁ is negative for one polarisation and positive for another, and that is the widest of several such stretches. But to count as hyperbolic it has to be larger in size than ε₂ in both, and no such range is 0.05 eV wide. Within that stretch it comes nearest at 4.86 eV, where ε is −0.36 + 5.9i across c and 0.33 + 5.4i along c."]}, "run_times": {"this_property": ["r²SCAN single point with independent-particle optics (16 atoms, 147 k-points, 168 empty bands): 16 min on 4 vCPUs (AMD EPYC)."]}}